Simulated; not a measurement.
{"compound": "Fe(C14H15)(C5Me5)", "formula": "C24H30Fe", "g_per_mol": 374.3, "ligands_with_charges_guessed_from_their_bond_lengths": {"C14H15": "Cc1c2c(c(C)[c-]3cccc13)CCC2, bound by 5 C", "C5Me5": "Cc1c(C)c(C)[c-](C)c1C, bound by 5 C"}, "crystal": "The start is a measured structure (at 178 K, Jones et al., 2002, doi:10.1107/S1600536802012084; COD 2201336). As it's used here, it's in P-1 and is made of molecules, with 2 C24H30Fe in a primitive cell.", "method": "Plane-wave PAW DFT in VASP 6.6.1, at 520 eV, without spin–orbit coupling. rev-vdW-DF2 relaxed the crystal, with its cell and in its starting symmetry unless a mode at Γ proved clearly unstable, and the free molecule. r²SCAN-D4, r²SCAN+rVV10 and, in all but the dearest crystals, PBE0-D4 are single points on those structures. The compound is taken to stay this crystal and to evaporate whole: melting, other crystal forms, the loss of a ligand and decomposition weren't calculated, so a value doesn't show that it can be sublimed. Each molecule is in a cube that keeps it over 9 Å from its images, with a dipole correction. The crystal's k-mesh is 2×2×2 for its energies, in a primitive cell of 8.6×9.6×11.4 Å, and repeats over at least 10.5 Å for its relaxation. PBE0's exact exchange is cut off at 7 Å in both phases. No larger or smaller molecule was tried in the vapour. Every method shares rev-vdW-DF2's harmonic vibrations. The crystal has no thermal expansion or disorder, which overstates the entropy of sublimation and the pressure. The gas is ideal, with one conformer and any mirror image. Above its melting point the real pressure is the liquid's, which is lower. The vibrations come from finite differences, of 0.007 Å in the gas and 0.007 Å in the crystal, in a cell of 220 atoms at one k-point, with Phonopy and no dipole–dipole correction. Imaginary modes count as real, and none as under 8 cm⁻¹. By our own approximation, each group that can turn has a weak further spring, so that its entropy tends to a free rotor's and doesn't grow without limit.", "known_errors": ["In a check against measurements, rev-vdW-DF2 met our marks for enthalpies and temperatures, but missed our mark for changes between like compounds. They're mostly halides, carbonyls, cyclopentadienyls and β-diketonates, with no amide or alkoxide. Some vibrations, single points and gases' shapes were redone after its first scores.", "On 69 measured crystals the enthalpy's mean error was 13% in rev-vdW-DF2, 13% in r²SCAN-D4, 19% in r²SCAN+rVV10 and 11% in PBE0-D4, with biases of +8%, +3%, +17% and +3%. Part of that is the measurements', as two of one compound differ by 13% on average, in the 39 that have several. In rev-vdW-DF2 the change between 92 like pairs was off by 14 kJ/mol (81% of its mean size), with the right sign in 40 of the 53 changes of 10 kJ/mol or more.", "On 29, the kelvins at which a measured pressure is reached were off by 8%, 12%, 8% and 12%, in that order of methods, and the pressures by a mean 1.0, 1.6, 1.0 and 1.7 powers of ten. For the 16 metal-organics, hypothetical packings included, log10 of the calculated pressure over the measured one averaged +1.2, +1.9, +0.1 and +2.4, and 9 M(acac)3's entropies of sublimation were 12 to 20% too high, which r²SCAN+rVV10's high enthalpies offset.", "Hypothetical packings were off by 24% in 25 enthalpies and 15% in 6 temperatures, in rev-vdW-DF2. The worst temperature, ZrBr4's, was off by -44%.", "A second DFT program, our DFT code, repeated 44 early crystals' static energies on the same structures. It differed by a mean 1.5% in r²SCAN+rVV10, but was always lower in rev-vdW-DF2: by 4 to 7% for compounds with carbon, and by up to 18% for halides.", "In small crystals, 680 eV (six tested) or finer grids (five) moved the static energies by 0.6% at most. Another 3 Å on the least vacuum and the mesh's least repeat (eleven) moved them by up to 0.3%, or 2% in SbI3. A larger cell for the vibrations moved six crystals' entropies by up to 1.6%, and their lowest optical modes by up to 7%, but in 39 whose first cell had forces of over 0.04 eV/Å it moved the entropy by up to 6%, and in 17 of those a low mode by 10 to 58%. ", "For a random 30 early molecules of over 35 atoms, a longer search of the gas's shapes, from another seed, gained at most 0.6 kJ/mol (0.3% of the static energy). "], "spin": {"net_unpaired_electrons": "0", "about": "The lowest that was found in r²SCAN, for the molecule in its starting shape. It's held in both phases, with the crystal's molecules parallel.", "others_in_kJ_per_mol_above_it": {"2": 136, "4": 259}}, "sublimation": [{"change": "Fe(C14H15)(C5Me5), crystal → Fe(C14H15)(C5Me5), gas", "static_energy_kJ_per_mol": {"rev-vdW-DF2": 137.4, "r²SCAN-D4": 121.0, "r²SCAN+rVV10": 142.2, "PBE0-D4": 116.0, "range": "26.2 kJ/mol, 20% of their mean size"}, "enthalpy_at_298_K_kJ_per_mol": {"rev-vdW-DF2": 132.8, "r²SCAN-D4": 116.4, "r²SCAN+rVV10": 137.7, "PBE0-D4": 111.4, "range": "26.3 kJ/mol, 21% of their mean size"}, "entropy_at_298_K_and_1_bar_J_per_mol_K": 240, "zero_point_change_kJ_per_mol": -3.4}], "vapour_pressure_over_the_crystal": {"°C": [25, 125, 175, 225], "log10_Pa": {"r²SCAN-D4": [-2.9, 2.2, 3.9, 5.2], "r²SCAN+rVV10": [-6.6, -0.6, 1.4, 3.0], "PBE0-D4": [2.9, 4.5, 5.7]}, "K_at_which_it_is_133_Pa_(1_Torr)": {"rev-vdW-DF2": 453, "r²SCAN-D4": 396, "r²SCAN+rVV10": 470, "PBE0-D4": 379, "range": "91 K, 21% of their mean size"}}, "parts_of_the_first_static_energy_kJ_per_mol": {"parting_the_rigid_molecules_in_rev-vdW-DF2": 140.3, "their_relaxing_in_the_gas_in_rev-vdW-DF2": -2.9, "the_D4_term_of_r²SCAN-D4": 85.2, "the_D4_term_of_PBE0-D4": 135.9}, "in_rev-vdW-DF2": {"mean_bonds_Å": {"measured": {"Fe–C": 2.057}, "relaxed_crystal": {"Fe–C": 2.045}, "gas": {"Fe–C": 2.044}}, "crystal": {"density_g_per_cm3": 1.352, "short_contacts_between_molecules_Å": {"C···H": 2.57, "H···H": 2.12, "C···C": 3.4}, "lowest_optical_modes_at_Γ_cm-1": "27 44 47 53 54 57 62 67 71 72 73 76", "space_group": "P-1", "hall_symbol": "-P 1", "cell_Å_and_degrees": [8.622, 9.606, 11.391, 79.794, 82.066, 87.881], "fractional_sites": "Fe 0.1582 0.2037 0.1963; C 0.4782 0.4675 0.2206; C 0.3415 0.5331 0.2769; C 0.4707 0.3795 0.1384; C 0.1928 0.5138 0.2519; C 0.6099 0.3102 0.0773; C 0.0487 0.5822 0.3082; C 0.2022 0.2124 0.4664; C 0.8593 0.1731 0.3972; C 0.4456 0.0408 0.3148; C 0.8987 0.9793 0.1913; C 0.2624 0.9053 0.1334; C 0.6226 0.5134 0.2648; C 0.3906 0.6213 0.3629; C 0.5660 0.6463 0.3177; C 0.1001 0.2928 0.0321; C 0.2668 0.2753 0.0273; C 0.0460 0.3802 0.1195; C 0.3181 0.3579 0.1087; C 0.1801 0.4241 0.1656; C 0.1623 0.1312 0.3746; C 0.0095 0.1134 0.3426; C 0.2749 0.0547 0.3032; C 0.0275 0.0268 0.2499; C 0.1918 0.9912 0.2251; H 0.5867 0.1975 0.0794; H 0.7157 0.3165 0.1199; H 0.6358 0.3592 0.9815; H 0.0778 0.6677 0.3538; H 0.9771 0.5045 0.3756; H 0.9725 0.6269 0.2401; H 0.1099 0.2899 0.4874; H 0.3119 0.2710 0.4343; H 0.2179 0.1410 0.5516; H 0.8121 0.1050 0.4824; H 0.7695 0.1837 0.3361; H 0.8766 0.2788 0.4179; H 0.4946 0.1428 0.3228; H 0.5134 0.0037 0.2368; H 0.4665 0.9639 0.3960; H 0.9407 0.9643 0.0986; H 0.8504 0.8770 0.2408; H 0.8012 0.0566 0.1875; H 0.3864 0.9323 0.1026; H 0.2011 0.9245 0.0532; H 0.2581 0.7906 0.1684; H 0.7222 0.5355 0.1927; H 0.6615 0.4302 0.3356; H 0.3748 0.5605 0.4560; H 0.3228 0.7205 0.3655; H 0.6333 0.6664 0.3881; H 0.5781 0.7397 0.2450; H 0.0258 0.2452 0.9803; H 0.3417 0.2120 0.9713; H 0.9251 0.4114 0.1442"}, "gas": {"Fe(C14H15)(C5Me5)": {"search": "The learned potential OrbMol-v2 relaxed 24 shaken starts, with any groups turned, and no other isomer tried. DFT relaxed the shape that it has in the crystal's start, and the potential's lowest. They ended within 0.3 kJ/mol. One ring was then turned halfway to its next atom and it was relaxed again, which gained under 0.3 kJ/mol, if anything.", "ligand_atoms_at_bonding_distance": "Fe has 10 C", "dipole_D": 0.84, "symmetry_within_0.3_Å": {"symmetry_number": 1}, "lowest_modes_cm-1": "13 54 74 96 99 113 119 125 139 145 145 147", "structure_Å": "Fe -0.505 -0.476 -0.880; C 2.014 0.308 1.951; C 1.925 1.595 1.307; C 1.763 -0.872 1.290; C 1.583 1.739 -0.018; C 1.854 -2.229 1.924; C 1.491 3.060 -0.724; C -1.767 1.997 0.708; C -2.466 1.525 -2.407; C -1.574 -0.813 2.115; C -2.692 -1.627 -2.880; C -2.149 -3.095 -0.093; C 2.401 0.503 3.402; C 2.252 2.679 2.312; C 3.012 1.919 3.418; C 0.790 -1.104 -2.312; C 1.055 -1.768 -1.069; C 0.912 0.311 -2.110; C 1.407 -0.766 -0.095; C 1.318 0.533 -0.745; C -1.926 0.683 0.013; C -2.237 0.466 -1.375; C -1.837 -0.606 0.658; C -2.339 -0.957 -1.590; C -2.094 -1.619 -0.331; H 0.926 -2.801 1.758; H 2.027 -2.170 3.007; H 2.672 -2.822 1.478; H 1.609 3.907 -0.037; H 0.515 3.165 -1.230; H 2.262 3.145 -1.510; H -1.600 2.818 -0.004; H -0.914 1.982 1.405; H -2.672 2.245 1.293; H -3.536 1.797 -2.468; H -2.156 1.189 -3.408; H -1.905 2.443 -2.176; H -0.767 -0.154 2.475; H -1.279 -1.849 2.334; H -2.477 -0.592 2.714; H -2.241 -2.628 -2.953; H -3.786 -1.751 -2.977; H -2.350 -1.043 -3.747; H -1.504 -3.394 0.747; H -1.822 -3.660 -0.979; H -3.177 -3.422 0.146; H 3.096 -0.262 3.780; H 1.501 0.466 4.048; H 1.319 3.117 2.720; H 2.836 3.511 1.891; H 2.949 2.407 4.401; H 4.078 1.854 3.142; H 0.505 -1.590 -3.244; H 1.014 -2.843 -0.900; H 0.744 1.079 -2.864"}}}, "doubts": ["Some of these results are doubtful; see the notes after them."], "notes_on_the_results": {"doubts": ["Free Fe(C14H15)(C5Me5) has 1 mode under 15 cm⁻¹ in size. Unless it's only a group's turning, such a mode swings too far in the harmonic model, and each may overstate the pressure two to four times."]}, "run_times": ["r²SCAN single point on a molecule, to choose its spin, in VASP, 3 runs (55 atoms): 114 to 216 s each on 16 vCPUs (AMD EPYC).", "rev-vdW-DF2 relaxation of a crystal and its cell in VASP (110 atoms): 811 s on 16 vCPUs (Intel Xeon).", "rev-vdW-DF2 force constants of a crystal by finite differences in VASP, 7 runs (220 atoms): 2,895 to 3,748 s each on 32 vCPUs (AMD EPYC, Intel Xeon).", "phonons and free energies from the force constants, in Phonopy (110 atoms): 5 s on 4 vCPUs (AMD EPYC).", "single points on a crystal, up to r²SCAN+rVV10, in VASP (110 atoms): 620 s on 16 vCPUs (AMD EPYC).", "single points on a crystal, up to PBE0, in VASP (110 atoms): 5,039 s on 32 vCPUs (AMD EPYC).", "rev-vdW-DF2 single point on a molecule in its crystal's shape, in VASP (55 atoms): 130 s on 16 vCPUs (AMD EPYC).", "a search of a molecule's shapes, with the learned potential OrbMol-v2 (55 atoms): 216 s on 8 vCPUs (AMD EPYC).", "rev-vdW-DF2 relaxation of a molecule in VASP, 3 runs (55 atoms): 1,240 to 2,656 s each on 16 vCPUs (AMD EPYC).", "rev-vdW-DF2 force constants of a molecule by finite differences in VASP, 6 runs (55 atoms): 1,913 to 2,549 s each on 16 vCPUs (AMD EPYC, Intel Xeon).", "single points on a molecule, up to r²SCAN+rVV10, in VASP (55 atoms): 638 s on 16 vCPUs (Intel Xeon).", "single points on a molecule, up to PBE0, in VASP (55 atoms): 509 s on 16 vCPUs (AMD EPYC)."]}